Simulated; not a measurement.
{"formula": "Sr8Bi2Sb3", "space_group": "Cmmm", "property": "Bader charges", "method": {"name": "r²SCAN+rVV10, with Bader's analysis of the density", "program": "our DFT code", "known_error": "In our tests on over 100 crystals, our DFT code's and VASP's mean charges of an element differed by 0.01 e in the median, and by about 0.3 e at most, in perchlorates, where our DFT code's match a calculation with all the electrons."}, "notes": ["Sites are numbered by element in the order of the structure's list, and are given only where an element's atoms differ by 0.05 e or more.", "A Bader charge is not an oxidation state: in a salt it's usually smaller, and in an alloy it also counts how the atoms share the space.", "Our own script averages the atoms' charges, and gives any maximum of the density on a bond between two like atoms of a non-metal or metalloid to those atoms.", "Electrons between the atoms, as in an electride, count as an atom's unless the density has a maximum there.", "The values leave out spin–orbit coupling."], "caution": "The crystal's structure or ground state is in some doubt; see the notes after the results.", "structure": {"cell": {"a": 11.403, "b": 16.057, "c": 5.613}, "sites": [["Sr", "4i", 0, 0.1256, 0], ["Sr", "4i", 0, 0.3855, 0], ["Sr", "8q", 0.2377, 0.3795, 0.5], ["Bi", "4j", 0, 0.238, 0.5], ["Sb", "2c", 0.5, 0, 0.5], ["Sb", "4g", 0.2268, 0, 0]], "relaxed_in": "r²SCAN+rVV10", "starting_structure": "a calculated one from the Alexandria database"}, "values": {"mean_charges_e": {"Sr": 1.34, "Bi": -2.24, "Sb": -2.07}, "charges_of_unlike_sites_e": {"Sb1": -1.91, "Sb2": -2.15}, "mean_basin_volumes_Å3": {"Sr": 24.1, "Bi": 73.8, "Sb": 57.8}}, "ground_state": {"method": "r²SCAN+rVV10", "program": "our DFT code", "energy_above_hull_meV_per_atom": 107, "magnetic_order": "ferromagnetic", "kind_of_order_is_decided_in_this_method": false}, "notes_on_the_results": {"notes": ["The remaining notes are on the crystal's structure and ground state.", "The magnetic order is undecided, since no order with opposed spins was tried. DFT often gives a metal weak moments that the real one lacks, so this one's may not be real."]}, "run_times": {"this_property": ["Our DFT code, r²SCAN+rVV10 single point with Bader charges (13 atoms, 180 k-points, spin-polarised): 80 s on 16 vCPUs (Intel Xeon)."]}}